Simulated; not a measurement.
{"formula": "KSc5S8", "space_group": "C2/m", "property": "orbital make-up of the electronic states", "method": {"name": "r²SCAN, with Löwdin's projections of the states", "program": "our DFT code", "known_error": "In our tests on 61 crystals, our DFT code and VASP agreed within 0.05 eV on a centre and 1 point on a share nine times in ten, but another choice of orbitals often changes a share by 10 to 60% of itself, and typically moves a centre by 0.1 eV, or by 0.3 for an early metal's d and 0.7 for a metal's p."}, "notes": ["Our DFT code projects the states on free atoms' orbitals, made orthogonal by Löwdin's method, and our own script averages over energy, so counts and shares are approximate.", "A shell's centre is the mean energy of the middle 80% of its filled states, over all its element's atoms, and its marks are the means around their 10% and 90% points. Its count includes its share of the bonds, so a formally empty shell has one too.", "Energies are from the valence-band top, and states are counted down to −17 eV. A shell may have gaps between its marks, so its centre is a mean and needn't be a level. Weight in a distant band can pull a mark far out, and the centre too.", "The shares of the highest filled and the lowest empty state are means over any states that are degenerate with them. Those within 0.3 eV can differ, since a flatter band nearby can outweigh that state.", "The rest of the states lies in shells that aren't named, such as most elements' outer s, or in no orbital, as between the atoms. Most metals' empty p shells aren't projected on, so their neighbours' counts and shares take in part of that weight.", "The d shell of Sc is wide enough to take in part of the neighbours' states, so its weight in the filled states can be too high.", "The remaining notes are on the crystal's structure and ground state.", "The gap in r²SCAN is typically 20 to 30% too narrow, by our tests."], "values": {"filled_shells": {"K 3p": {"electrons_per_atom": 6.0, "centre_eV": -13.51, "lower_mark_eV": -13.7, "upper_mark_eV": -13.4}, "Sc 3d": {"electrons_per_atom": 1.6, "centre_eV": null, "lower_mark_eV": null, "upper_mark_eV": -1.1}, "S 3p": {"electrons_per_atom": 4.8, "centre_eV": -2.0, "lower_mark_eV": -3.5, "upper_mark_eV": -0.8}}, "shares_within_0.3_eV_of_the_valence_band_top_percent": {"S 3p": 93, "Sc 3d": 5, "the rest": 2}, "shares_within_0.3_eV_of_the_conduction_band_bottom_percent": {"Sc 3d": 84, "S 3p": 8, "the rest": 8}, "shares_of_the_highest_filled_state_percent": {"S 3p": 98, "Sc 3d": 1, "the rest": 1}, "shares_of_the_lowest_empty_state_percent": {"Sc 3d": 78, "S 3p": 9, "the rest": 12}}, "structure": {"cell": {"a": 19.142, "b": 3.733, "c": 9.166, "beta": 104.95}, "sites": [["K", "2a", 0, 0, 0], ["Sc", "2d", 0, 0.5, 0.5], ["Sc", "4i", 0.1555, 0, 0.4562], ["Sc", "4i", 0.2042, 0, 0.8414], ["S", "4i", 0.0784, 0, 0.6481], ["S", "4i", 0.2674, 0, 0.3503], ["S", "4i", 0.3313, 0, 0.0094], ["S", "4i", 0.4188, 0, 0.6883]], "relaxed_in": "r²SCAN", "starting_structure": "a calculated one from the Alexandria database"}, "ground_state": {"method": "r²SCAN", "program": "our DFT code", "energy_above_hull_meV_per_atom": 13, "magnetic_order": "none"}, "notes_on_the_results": {"notes": ["Part of Sc 3d lies far down, among the s bands, which pull its lower mark down to −9.0 eV, and can pull its centre too, which comes out at −2.56 eV, so neither is given as a value.", "The highest energy at which K 3p holds most of the states is −13.43 eV, and the next band begins 0.45 eV above that."]}, "run_times": {"this_property": ["Our DFT code, r²SCAN single point with density of states (14 atoms, 147 k-points, 1,575-point k-mesh for the density of states): 36 s on 16 vCPUs (AMD EPYC)."]}}